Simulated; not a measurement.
{"film": "amorphous Ga–Zn oxide (Ga:Zn = 1:2)", "defect": "one added H", "method": "Plane-wave PAW DFT in VASP 6.6.1, with the potentials In_d, Ga_d_GW, Zn, O and H, at 450 eV, in a periodic amorphous cell of about 72 metal atoms, made self-consistent at the one k-point (¼, ¼, ¼). Each run begins with a rough one in PBEsol, which in a charged cell gives a BRMIX warning, as it starts from neutral atoms. Every run is a single point at a structure that r²SCAN relaxed in our DFT code, in a cell that a learned potential had quenched. A defect's structure is a minimum from a search about one site. It needn't be the lowest there, nor its charge the stable one. The cell has one defect for about 100 O, and a uniform background cancels any charge. Its O are matched to the perfect film's by the least movement, which also names any vacant site, and a distance from the defect is from the nearest of that site and its H. r²SCAN and LAK are meta-GGAs, and HSE06 is a screened hybrid. A shift is a core electron's binding energy, as XPS sees it, less its element's mean in the perfect cell. An initial-state shift has no hole, and is that of the depth of r²SCAN's 1s level, for the metals too. A shift with the hole comes from the cost in total energy of taking an electron from one atom's O 1s, In 3d, Ga 2p or Zn 2p shell and out of the cell, while the valence electrons relax, without spin, and the atoms and the other core electrons are held. That cost less the 1s level's depth is set against its mean over eight O, or two atoms of that metal, drawn at random from the perfect cell, and the difference is added to the initial-state shift. A defect's cell is aligned with the perfect one on the levels of the half of the atoms that lie furthest from the defect. The atoms described are any hydroxyl's O, the nearest metal to any H on metal and, where electrons are trapped, the nearby metal or pair of metals whose spheres gain most s electrons in r²SCAN. Beside an H, those must also match the metals that hold the electrons in our DFT code. If that leaves no O or no metal, the most changed one is added, which is that within 4 Å whose 1s level the defect moves most, up or down. In, Ga and Zn count as bonded to O within 2.65, 2.35 and 2.5 Å, and to H within 2.45, 2.2 and 2.25, and H to O within 1.3.", "film's_making": "The film is modelled by 7 cubic, periodic and stoichiometric cells of 156 atoms, with no surface and no hydrogen of their own. A learned potential cooled each from a melt, at 30 K/ps from 1,900 to 700 K, at no pressure. Most compositions were cooled more slowly, but those like this one then tend to crystallise. 1 more of this film's cells was dropped for beginning to crystallise. r²SCAN relaxed the cells to zero pressure, though a cube keeps a shear stress of about 1 GPa, and aged them: it put a vacancy (neutral, and +2) or a proton at each O, or a hydride beside each metal atom, relaxed, undid that and relaxed again, and kept any form that was over 0.04 eV lower with no O–O or metal–metal bond. A wider search can still find lower ones. A sputtered or ALD film isn't made so, and its structure may differ.", "known_errors": "An initial-state shift can have the wrong sign beside a defect: in our first 450 or so defects, r²SCAN's hole added 0.4 to 1.0 eV at a hydroxyl, and took 0.3 to 1.0 eV from a metal with trapped electrons, 0.2 ± 0.1 from a hydride's metal and 0.1 ± 0.2 from an O beside a vacancy. Beside a charged defect that was alone, with no free carriers, the shifts would be roughly 0.2 eV higher for each positive charge and lower for each negative one, which can be 100% of them, and that isn't added. The few drawn atoms leave the zero of the shifts with a hole unsure by about 0.04 eV, or 8% of a shift of 0.5 eV. In five defects' cells, a cutoff of 600 eV or four k-points moved r²SCAN's shifts by at most 0.01 eV, or 2% of their mean size. Between gases, such shifts were within about 5% of those of PySCF with all electrons, though each metal had only two or three gases. No larger cell was tried, and no second code has repeated a film.", "lab_check": "Against hydroxyls' measured O 1s shifts in eight crystalline hydroxides and oxyhydroxides, r²SCAN's were 14% (0.16 eV) off on average, mostly too small, which passes our bar of 25%. LAK's and HSE06's were 12% off. In amorphous InGaZnO₄, ZnGa₂O₄ and ZnAl₂O₄, seven separations of O 1s from a metal's line, less the same in that metal's own oxide, were 92% (0.23 eV) off in r²SCAN, which misses that bar, though the sources themselves scatter by 0.1 to 0.3 eV. The shifts of metal–metal bonds in GaSe and InSe had the right sign and were 33% too small, but are too few for a test. No shift at a vacancy or a hydride was checked.", "series": "XPS shifts: added H atoms in amorphous Ga–Zn oxide (Ga:Zn = 1:2)", "cell": {"name": "cell 7, site 107", "atoms_with_no_defect": "Ga24 Zn48 O84", "side_Å": 12.62, "film's_density_g/cm³": 5.14}, "charge": "+1", "hydrogen_is": "a hydroxyl", "atoms_within_4_Å_of_the_defect_or_described_below,_by_their_numbers_in_this_cell,_xyz_in_Å": "H 156: 0.00 0.00 0.00; O 133: 0.02 0.92 -0.30; O 81: -0.70 -1.64 -0.49; Zn 48: -1.17 1.16 -1.80; Zn 58: 0.31 2.22 1.02; Ga 23: 0.29 -1.61 -2.07; Zn 36: -2.56 -0.96 0.23; O 107: -0.14 -0.90 2.64; O 75: -0.74 -0.34 -2.95; O 135: 2.11 -1.14 -1.90; O 114: -2.95 0.75 -1.01; Ga 6: -0.79 -3.25 0.38; O 138: 1.47 1.89 2.46; Zn 57: 1.46 0.10 3.15; O 150: -2.94 -0.22 2.01; O 121: 2.43 1.82 -1.92; O 92: -1.51 3.04 1.23; Ga 7: -1.73 -0.53 3.40; Zn 53: 1.04 3.11 -2.05; Ga 12: 2.49 0.35 -2.97; Zn 29: -3.16 2.24 0.42; O 145: 0.58 3.94 -0.17", "about_this_form": ["The film doesn't go back once this defect is undone, so its changes include a lasting rearrangement."], "atoms": [{"line": "O 1s of atom 133", "is": "a hydroxyl's O", "neighbours_(and_how_many_O_each_metal_has)": "Zn at 1.87 Å (4 O), Zn at 1.93 Å (4 O); H at 0.972 Å", "from_the_defect_Å": 0.97, "in_the_perfect_film": "Zn at 1.85 Å (4 O), Zn at 1.88 Å (4 O), Zn at 1.89 Å (4 O)", "moved_from_there_Å": 0.3, "initial-state_shift_in_r²SCAN_eV": -0.04, "of_which_the_change_from_the_perfect_film_eV": 0.83, "shift_with_the_hole_eV": {"r²SCAN": 0.84, "LAK": 0.97, "HSE06": 0.84}}, {"line": "Ga 2p of atom 7", "is": "the most changed metal within 4 Å", "neighbours": "O at 1.80, 1.87, 1.89 and 1.89 Å; nearest metal Zn at 2.96 Å", "from_the_defect_Å": 3.85, "in_the_perfect_film": "O at 1.85, 1.86, 1.86 and 1.89 Å; nearest metal Zn at 2.82 Å", "moved_from_there_Å": 0.15, "initial-state_shift_in_r²SCAN_eV": -0.01, "of_which_the_change_from_the_perfect_film_eV": -0.35, "shift_with_the_hole_eV": {"r²SCAN": -0.03, "LAK": -0.04, "HSE06": -0.04}}], "other_atoms_within_4_Å": {"columns": "the atom (and its neighbours), its distance from the defect in Å, its initial-state shift in r²SCAN, and the change in that from the perfect film, in eV", "rows": ["O 81 (Ga2Zn) 1.85 0.17 0.19", "Zn 48 (4 O) 2.44 0.03 0.25", "Zn 58 (4 O) 2.46 0.02 0.11", "Ga 23 (4 O) 2.64 0.12 0.12", "Zn 36 (5 O, was 4 O) 2.75 0.33 0.28", "O 107 (GaZn2, was GaZn3) 2.80 -0.44 -0.75", "O 75 (Ga2Zn) 3.06 0.03 -0.03", "O 135 (Ga2Zn) 3.06 0.10 0.07", "O 114 (Zn5, was Zn4) 3.20 0.56 0.32", "Ga 6 (4 O) 3.36 -0.06 0.13", "O 138 (GaZn2) 3.43 0.17 -0.09", "Zn 57 (4 O) 3.47 -0.01 -0.29", "O 150 (Ga2Zn) 3.57 0.17 -0.09", "O 121 (GaZn2) 3.60 -0.51 -0.07", "O 92 (GaZn3) 3.61 0.41 0.16", "Zn 53 (4 O) 3.87 0.28 -0.06", "Ga 12 (4 O) 3.89 -0.39 -0.02", "Zn 29 (4 O) 3.89 0.47 0.00", "O 145 (Ga2Zn2) 3.99 0.66 -0.06"]}, "initial-state_shifts_in_r²SCAN_of_the_cell's_83_O_other_than_a_hydroxyl's": {"mean_change_from_the_perfect_film_of_the_10_within_4_Å_eV": -0.03, "greatest_eV": {"here": 1.14, "at_the_same_sites_in_the_perfect_film": 1.23}, "number_over_+0.8_eV": {"here": 1, "at_the_same_sites_in_the_perfect_film": 1}}, "rough_addition_to_the_shifts_beside_the_defect_if_it_were_alone,_with_no_background_or_free_carriers,_as_a_point_charge_in_the_film's_calculated_static_permittivity_eV": 0.25, "mean_seconds_for_one_hole_on_16_vCPUs,_with_the_last_two_starting_from_r²SCAN's_orbitals": {"the start in PBEsol": 203, "r²SCAN": 252, "LAK": 264, "HSE06": 2232}, "run_times": ["r²SCAN ground state, with core levels and field gradients, in VASP, 2 runs (156 to 157 atoms): 470 to 473 s each on 16 vCPUs (AMD EPYC, Intel Xeon).", "single points with a core hole in r²SCAN, then LAK, then HSE06, in VASP, 2 runs (157 atoms): 2,902 to 3,002 s each on 16 vCPUs (Intel Xeon).", "LAK ground state, with core levels and field gradients, in VASP (157 atoms): 677 s on 16 vCPUs (AMD EPYC).", "HSE06 ground state, with core levels and field gradients, in VASP (157 atoms): 2,721 s on 16 vCPUs (Intel Xeon)."]}